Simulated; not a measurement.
{"series": "exchange with a surface group, as the crystal changes (reaction: GeH₄(g) + NH₂* → NH(GeH₃)* + H₂(g); face: (10-10); cover of the other sites: none; other atom's group: H)", "what_changes": "the crystal", "about": "These values are gathered from the members' own records, and the series may have further members that aren't given here. A pair of members is compared in the methods that have both. The methods disagree on it if two put it in opposite orders, each by more than any stated margin, and it's otherwise too close to tell if one is within that margin. Signs are counted likewise. A percentage is null where the mean size is within the margin. Agreement between methods doesn't show that they're right.", "quantities": [{"quantity": "the barrier from the lowest earlier minimum on the surface to the saddle, in eV", "methods_and_checks": ["Plane-wave PAW DFT on slabs in the DFT code, with no zero-point terms. A learned potential proposed the structures, r²SCAN+rVV10 converged them, and any other method is a single point on those. This sort of step hasn't been checked against measurements. Where 17 of our saddles' energies from the gas were set against experiments, mostly for small molecules on silicon and metals, r²SCAN+rVV10 was off by 0.38 eV on average (70% of their mean size), and too low in 16. On the same structures the error was 0.30 eV (55%) in rev-vdW-DF2, 0.28 eV (51%) in RPBE. RPBE has no dispersion term, so can put a state that dispersion binds, as it does a large adsorbed molecule, far too high. The methods' agreement is therefore also counted without it."], "members": [{"member": "AlN, at a surface Al atom", "note": "Its value was withheld."}, {"member": "GaN, at a surface Ga atom", "note": "Its own record lists a doubt. Its barrier is out of a deeper well, in which a ligand has passed to the surface.", "r²SCAN+rVV10": 0.97, "HSE06-D3(BJ)": 1.02, "rev-vdW-DF2": 0.94, "RPBE": 0.95, "ωB97M-V": 1.17}, {"member": "InN, at a surface In atom", "note": "Its own record lists a doubt. Its barrier is out of a deeper well, in which a ligand has passed to the surface.", "r²SCAN+rVV10": 1.05, "HSE06-D3(BJ)": 1.13, "rev-vdW-DF2": 1.02, "RPBE": 1.0}], "agreement": {"margin": 0.03, "all methods but RPBE": {"on_each_member's_sign": {"agree": 2, "disagree": 0}, "on_each_pair's_order": {"agree": 1, "disagree": 0}}, "all methods": {"on_each_member's_sign": {"agree": 2, "disagree": 0}, "on_each_pair's_order": {"agree": 1, "disagree": 0}}, "HSE06-D3(BJ) against r²SCAN+rVV10": {"on_each_member's_sign": {"agree": 2, "disagree": 0}, "on_each_pair's_order": {"agree": 1, "disagree": 0}, "mean_difference": 0.065, "mean_absolute_difference_as_percent_of_the_mean_size": 6.4, "mean_absolute_difference_in_changes_between_members_as_percent_of_their_mean_size": 37.5}, "rev-vdW-DF2 against r²SCAN+rVV10": {"on_each_member's_sign": {"agree": 2, "disagree": 0}, "on_each_pair's_order": {"agree": 1, "disagree": 0}, "mean_difference": -0.03, "mean_absolute_difference_as_percent_of_the_mean_size": 3.0, "mean_absolute_difference_in_changes_between_members_as_percent_of_their_mean_size": 0.0}, "RPBE against r²SCAN+rVV10": {"on_each_member's_sign": {"agree": 2, "disagree": 0}, "on_each_pair's_order": {"agree": 1, "disagree": 0}, "mean_difference": -0.035, "mean_absolute_difference_as_percent_of_the_mean_size": 3.5, "mean_absolute_difference_in_changes_between_members_as_percent_of_their_mean_size": 37.5}}}, {"quantity": "the largest rise on the whole way from the reactants to the products, any desorption included, in eV", "methods_and_checks": ["Plane-wave PAW DFT on slabs in the DFT code, with no zero-point terms. A learned potential proposed the structures, r²SCAN+rVV10 converged them, and any other method is a single point on those. This sort of step hasn't been checked against measurements. Where 17 of our saddles' energies from the gas were set against experiments, mostly for small molecules on silicon and metals, r²SCAN+rVV10 was off by 0.38 eV on average (70% of their mean size), and too low in 16. On the same structures the error was 0.30 eV (55%) in rev-vdW-DF2, 0.28 eV (51%) in RPBE. RPBE has no dispersion term, so can put a state that dispersion binds, as it does a large adsorbed molecule, far too high. The methods' agreement is therefore also counted without it."], "members": [{"member": "AlN, at a surface Al atom", "note": "Its value was withheld."}, {"member": "GaN, at a surface Ga atom", "note": "Its own record lists a doubt. Its barrier is out of a deeper well, in which a ligand has passed to the surface.", "r²SCAN+rVV10": 0.97, "HSE06-D3(BJ)": 1.02, "rev-vdW-DF2": 0.94, "RPBE": 0.95, "ωB97M-V": 1.17}, {"member": "InN, at a surface In atom", "note": "Its own record lists a doubt. Its barrier is out of a deeper well, in which a ligand has passed to the surface.", "r²SCAN+rVV10": 1.05, "HSE06-D3(BJ)": 1.13, "rev-vdW-DF2": 1.02, "RPBE": 1.0}], "agreement": {"margin": 0.03, "all methods but RPBE": {"on_each_member's_sign": {"agree": 2, "disagree": 0}, "on_each_pair's_order": {"agree": 1, "disagree": 0}}, "all methods": {"on_each_member's_sign": {"agree": 2, "disagree": 0}, "on_each_pair's_order": {"agree": 1, "disagree": 0}}, "HSE06-D3(BJ) against r²SCAN+rVV10": {"on_each_member's_sign": {"agree": 2, "disagree": 0}, "on_each_pair's_order": {"agree": 1, "disagree": 0}, "mean_difference": 0.065, "mean_absolute_difference_as_percent_of_the_mean_size": 6.4, "mean_absolute_difference_in_changes_between_members_as_percent_of_their_mean_size": 37.5}, "rev-vdW-DF2 against r²SCAN+rVV10": {"on_each_member's_sign": {"agree": 2, "disagree": 0}, "on_each_pair's_order": {"agree": 1, "disagree": 0}, "mean_difference": -0.03, "mean_absolute_difference_as_percent_of_the_mean_size": 3.0, "mean_absolute_difference_in_changes_between_members_as_percent_of_their_mean_size": 0.0}, "RPBE against r²SCAN+rVV10": {"on_each_member's_sign": {"agree": 2, "disagree": 0}, "on_each_pair's_order": {"agree": 1, "disagree": 0}, "mean_difference": -0.035, "mean_absolute_difference_as_percent_of_the_mean_size": 3.5, "mean_absolute_difference_in_changes_between_members_as_percent_of_their_mean_size": 37.5}}}, {"quantity": "the saddle's energy from the gas, in eV", "methods_and_checks": ["Plane-wave PAW DFT on slabs in the DFT code, with no zero-point terms. A learned potential proposed the structures, r²SCAN+rVV10 converged them, and any other method is a single point on those. This sort of step hasn't been checked against measurements. Where 17 of our saddles' energies from the gas were set against experiments, mostly for small molecules on silicon and metals, r²SCAN+rVV10 was off by 0.38 eV on average (70% of their mean size), and too low in 16. On the same structures the error was 0.30 eV (55%) in rev-vdW-DF2, 0.28 eV (51%) in RPBE. RPBE has no dispersion term, so can put a state that dispersion binds, as it does a large adsorbed molecule, far too high. The methods' agreement is therefore also counted without it."], "members": [{"member": "AlN, at a surface Al atom", "note": "Its value was withheld."}, {"member": "GaN, at a surface Ga atom", "note": "Its own record lists a doubt. Its barrier is out of a deeper well, in which a ligand has passed to the surface.", "r²SCAN+rVV10": -0.04, "HSE06-D3(BJ)": -0.11, "rev-vdW-DF2": 0.09, "RPBE": 0.67, "ωB97M-V": 0.13}, {"member": "InN, at a surface In atom", "note": "Its own record lists a doubt. Its barrier is out of a deeper well, in which a ligand has passed to the surface.", "r²SCAN+rVV10": 0.27, "HSE06-D3(BJ)": 0.16, "rev-vdW-DF2": 0.35, "RPBE": 0.86}], "agreement": {"margin": 0.03, "all methods but RPBE": {"on_each_member's_sign": {"agree": 1, "disagree": 1}, "on_each_pair's_order": {"agree": 1, "disagree": 0}}, "all methods": {"on_each_member's_sign": {"agree": 1, "disagree": 1}, "on_each_pair's_order": {"agree": 1, "disagree": 0}}, "HSE06-D3(BJ) against r²SCAN+rVV10": {"on_each_member's_sign": {"agree": 2, "disagree": 0}, "on_each_pair's_order": {"agree": 1, "disagree": 0}, "mean_difference": -0.09, "mean_absolute_difference_as_percent_of_the_mean_size": 58.1, "mean_absolute_difference_in_changes_between_members_as_percent_of_their_mean_size": 12.9}, "rev-vdW-DF2 against r²SCAN+rVV10": {"on_each_member's_sign": {"agree": 1, "disagree": 1}, "on_each_pair's_order": {"agree": 1, "disagree": 0}, "mean_difference": 0.105, "mean_absolute_difference_as_percent_of_the_mean_size": 67.7, "mean_absolute_difference_in_changes_between_members_as_percent_of_their_mean_size": 16.1}, "RPBE against r²SCAN+rVV10": {"on_each_member's_sign": {"agree": 1, "disagree": 1}, "on_each_pair's_order": {"agree": 1, "disagree": 0}, "mean_difference": 0.65, "mean_absolute_difference_as_percent_of_the_mean_size": 419.4, "mean_absolute_difference_in_changes_between_members_as_percent_of_their_mean_size": 38.7}}}, {"quantity": "the adsorption energy, in eV", "methods_and_checks": ["Plane-wave PAW DFT on slabs in the DFT code, with no zero-point terms. A learned potential proposed the structures, r²SCAN+rVV10 converged them, and any other method is a single point on those. This sort of step hasn't been checked against measurements. Where 17 of our saddles' energies from the gas were set against experiments, mostly for small molecules on silicon and metals, r²SCAN+rVV10 was off by 0.38 eV on average (70% of their mean size), and too low in 16. On the same structures the error was 0.30 eV (55%) in rev-vdW-DF2, 0.28 eV (51%) in RPBE. RPBE has no dispersion term, so can put a state that dispersion binds, as it does a large adsorbed molecule, far too high. The methods' agreement is therefore also counted without it."], "members": [{"member": "AlN, at a surface Al atom", "note": "Its own record lists a doubt. Its barrier is out of a deeper well, in which a bond has already changed.", "r²SCAN+rVV10": -0.54, "HSE06-D3(BJ)": -0.68, "rev-vdW-DF2": -0.48, "RPBE": -0.03, "ωB97M-V": -0.56}, {"member": "GaN, at a surface Ga atom", "note": "Its own record lists a doubt. In its adsorbed state a bond of the surface's own has already changed. Its barrier is out of a deeper well, in which a ligand has passed to the surface.", "r²SCAN+rVV10": -0.45, "HSE06-D3(BJ)": -0.58, "rev-vdW-DF2": -0.31, "RPBE": 0.09, "ωB97M-V": -0.47}, {"member": "InN, at a surface In atom", "note": "Its own record lists a doubt. Its barrier is out of a deeper well, in which a ligand has passed to the surface.", "r²SCAN+rVV10": -0.45, "HSE06-D3(BJ)": -0.54, "rev-vdW-DF2": -0.35, "RPBE": 0.08}], "agreement": {"margin": 0.03, "all methods but RPBE": {"on_each_member's_sign": {"agree": 3, "disagree": 0}, "on_each_pair's_order": {"agree": 2, "disagree": 1}}, "all methods": {"on_each_member's_sign": {"agree": 0, "disagree": 2, "too_close_to_tell": 1}, "on_each_pair's_order": {"agree": 2, "disagree": 1}}, "HSE06-D3(BJ) against r²SCAN+rVV10": {"on_each_member's_sign": {"agree": 3, "disagree": 0}, "on_each_pair's_order": {"agree": 2, "disagree": 0, "too_close_to_tell": 1}, "mean_difference": -0.12, "mean_absolute_difference_as_percent_of_the_mean_size": 25.0, "mean_absolute_difference_in_changes_between_members_as_percent_of_their_mean_size": 55.6}, "rev-vdW-DF2 against r²SCAN+rVV10": {"on_each_member's_sign": {"agree": 3, "disagree": 0}, "on_each_pair's_order": {"agree": 2, "disagree": 0, "too_close_to_tell": 1}, "mean_difference": 0.1, "mean_absolute_difference_as_percent_of_the_mean_size": 20.8, "mean_absolute_difference_in_changes_between_members_as_percent_of_their_mean_size": 88.9}, "ωB97M-V against r²SCAN+rVV10": {"on_each_member's_sign": {"agree": 2, "disagree": 0}, "on_each_pair's_order": {"agree": 1, "disagree": 0}, "mean_difference": -0.02, "mean_absolute_difference_as_percent_of_the_mean_size": 4.0, "mean_absolute_difference_in_changes_between_members_as_percent_of_their_mean_size": 0.0}, "RPBE against r²SCAN+rVV10": {"on_each_member's_sign": {"agree": 0, "disagree": 2, "too_close_to_tell": 1}, "on_each_pair's_order": {"agree": 2, "disagree": 0, "too_close_to_tell": 1}, "mean_difference": 0.527, "mean_absolute_difference_as_percent_of_the_mean_size": 109.7, "mean_absolute_difference_in_changes_between_members_as_percent_of_their_mean_size": 33.3}}}, {"quantity": "the reaction energy, in eV", "methods_and_checks": ["Plane-wave PAW DFT on slabs in the DFT code, with no zero-point terms. A learned potential proposed the structures, r²SCAN+rVV10 converged them, and any other method is a single point on those. This sort of step hasn't been checked against measurements. Where 17 of our saddles' energies from the gas were set against experiments, mostly for small molecules on silicon and metals, r²SCAN+rVV10 was off by 0.38 eV on average (70% of their mean size), and too low in 16. On the same structures the error was 0.30 eV (55%) in rev-vdW-DF2, 0.28 eV (51%) in RPBE. RPBE has no dispersion term, so can put a state that dispersion binds, as it does a large adsorbed molecule, far too high. The methods' agreement is therefore also counted without it."], "members": [{"member": "AlN, at a surface Al atom", "note": "Its own record lists a doubt. Its barrier is out of a deeper well, in which a bond has already changed.", "r²SCAN+rVV10": -0.06, "HSE06-D3(BJ)": -0.15, "rev-vdW-DF2": 0.0, "RPBE": 0.37, "ωB97M-V": -0.01}, {"member": "GaN, at a surface Ga atom", "note": "Its own record lists a doubt. Its barrier is out of a deeper well, in which a ligand has passed to the surface.", "r²SCAN+rVV10": -0.18, "HSE06-D3(BJ)": -0.24, "rev-vdW-DF2": -0.08, "RPBE": 0.31, "ωB97M-V": -0.12}, {"member": "InN, at a surface In atom", "note": "Its own record lists a doubt. Its barrier is out of a deeper well, in which a ligand has passed to the surface.", "r²SCAN+rVV10": 0.13, "HSE06-D3(BJ)": 0.02, "rev-vdW-DF2": 0.19, "RPBE": 0.52}], "agreement": {"margin": 0.03, "all methods but RPBE": {"on_each_member's_sign": {"agree": 1, "disagree": 0, "too_close_to_tell": 2}, "on_each_pair's_order": {"agree": 3, "disagree": 0}}, "all methods": {"on_each_member's_sign": {"agree": 0, "disagree": 2, "too_close_to_tell": 1}, "on_each_pair's_order": {"agree": 3, "disagree": 0}}, "HSE06-D3(BJ) against r²SCAN+rVV10": {"on_each_member's_sign": {"agree": 2, "disagree": 0, "too_close_to_tell": 1}, "on_each_pair's_order": {"agree": 3, "disagree": 0}, "mean_difference": -0.0867, "mean_absolute_difference_as_percent_of_the_mean_size": 70.3, "mean_absolute_difference_in_changes_between_members_as_percent_of_their_mean_size": 16.1}, "rev-vdW-DF2 against r²SCAN+rVV10": {"on_each_member's_sign": {"agree": 2, "disagree": 0, "too_close_to_tell": 1}, "on_each_pair's_order": {"agree": 3, "disagree": 0}, "mean_difference": 0.0733, "mean_absolute_difference_as_percent_of_the_mean_size": 59.5, "mean_absolute_difference_in_changes_between_members_as_percent_of_their_mean_size": 12.9}, "ωB97M-V against r²SCAN+rVV10": {"on_each_member's_sign": {"agree": 1, "disagree": 0, "too_close_to_tell": 1}, "on_each_pair's_order": {"agree": 1, "disagree": 0}, "mean_difference": 0.055, "mean_absolute_difference_as_percent_of_the_mean_size": 45.8, "mean_absolute_difference_in_changes_between_members_as_percent_of_their_mean_size": 8.3}, "RPBE against r²SCAN+rVV10": {"on_each_member's_sign": {"agree": 1, "disagree": 2}, "on_each_pair's_order": {"agree": 3, "disagree": 0}, "mean_difference": 0.437, "mean_absolute_difference_as_percent_of_the_mean_size": 354.1, "mean_absolute_difference_in_changes_between_members_as_percent_of_their_mean_size": 32.3}}}]}